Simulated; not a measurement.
{"formula": "RuAl3", "space_group": "P4_2/mnm", "property": "band gap under pressure", "method": {"name": "r²SCAN, from cells of slightly less and more volume with the shape and atoms relaxed, at 0 K", "program": "dft", "known_error": "In our tests of r²SCAN on nine mostly stiff crystals without moments, the gap's dE/d ln V was on average 1.0 eV from the measured one and its dE/dP 7 meV per GPa, though a soft crystal's error per GPa can be many times that."}, "notes": ["The remaining notes are on the crystal's structure and ground state.", "In an intermetallic compound, boride, carbide or silicide of a transition metal, the gap in r²SCAN can be too wide as well as too narrow."], "values": {"gap_slope_with_pressure_meV_per_GPa": -32.3, "gap_slope_with_log_volume_eV": 3.87, "least_direct_gap_slope_with_log_volume_eV": 2.61, "hydrostatic_bulk_modulus_GPa": 120}, "structure": {"cell": {"a": 6.493, "c": 6.549}, "sites": [["Ru", "4f", 0.1578, 0.1578, 0], ["Al", "4c", 0, 0.5, 0], ["Al", "8j", 0.3446, 0.3446, 0.2655]], "relaxed_in": "r²SCAN", "starting_structure": "a calculated one from the Alexandria database"}, "ground_state": {"method": "r²SCAN", "program": "dft", "energy_above_hull_meV_per_atom": 79, "band_gap_eV": 0.26, "magnetic_order": "none"}, "notes_on_the_results": {"notes": ["With 1% less and more volume (steps of 0.01 in ln V), and the shape and atoms relaxed, the pressure changes by +1.22 and −1.18 GPa, which is a bulk modulus of 120 GPa. Each 1% of volume changes a by 0.22% and c by 0.57%.", "The r²SCAN gap changes by −39 meV when squeezed and by +38 meV when stretched, so dE/d ln V is 3.87 eV and dE/dP is −32.3 meV per GPa.", "The least direct gap changes by −26 meV when squeezed and by +26 meV when stretched, so its dE/d ln V is 2.61 eV and its dE/dP is −21.8 meV per GPa."]}, "run_times": {"this_property": ["r²SCAN relaxation in a fixed cell, 7 runs (16 atoms, 128 k-points): from 6 s (1 step) to 19 s (4 steps) on 16 vCPUs (Intel Xeon), summing to 71 s.", "r²SCAN single point with band energies, 3 runs (16 atoms, 5×5×5 k-mesh, bands at 71 k-points): 6 to 15 s each on 16 vCPUs (Intel Xeon), summing to 32 s.", "Together these used 27 vCPU-minutes."]}}